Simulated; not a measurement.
{"formula": "C5H5BBrNO2", "space_group": "P2_1/c", "property": "band gap", "method": {"name": "HSE06, without phonons or spin–orbit coupling, but for the values that name the coupling", "program": "dft", "known_error": "In our tests on crystals of molecules or rare-gas atoms, HSE06's gap was 2 to 4.6 eV narrower than our G₀W₀'s and 3.8 narrower than one measured band gap, though 0.3 above one edge of absorption."}, "notes": ["Coordinates of k are in the reciprocal axes of the conventional cell."], "caution": "The crystal's structure or ground state is in some doubt; see the notes after the results.", "values": {"band_gap_eV": 4.51, "gap_type": "direct", "valence_top_at": "zone-boundary point k = (0.5, 0, 0)", "conduction_bottom_at": "zone-boundary point k = (0.5, 0, 0)", "least_direct_gap_eV": 4.51, "band_gap_with_spin_orbit_eV": 4.5}, "structure": {"cell": {"a": 7.008, "b": 6.936, "c": 13.747, "beta": 98.91}, "sites": [["C", "4e", 0.1334, 0.0101, 0.3219], ["C", "4e", 0.1753, 0.5474, 0.9198], ["C", "4e", 0.2854, 0.0812, 0.484], ["C", "4e", 0.2998, 0.2085, 0.8502], ["C", "4e", 0.3498, 0.2537, 0.4498], ["H", "4e", 0.0493, 0.5805, 0.7668], ["H", "4e", 0.0922, 0.1857, 0.1649], ["H", "4e", 0.1316, 0.5727, 0.5672], ["H", "4e", 0.3212, 0.0453, 0.5616], ["H", "4e", 0.4366, 0.1468, 0.9983], ["B", "4e", 0.105, 0.7454, 0.9571], ["O", "4e", 0.0309, 0.142, 0.0984], ["O", "4e", 0.1848, 0.6959, 0.5484], ["N", "4e", 0.1932, 0.1764, 0.2873], ["Br", "4e", 0.3904, 0.5205, 0.2957]], "relaxed_in": "r²SCAN+rVV10", "starting_structure": "a measured one from the Crystallography Open Database"}, "ground_state": {"method": "r²SCAN+rVV10", "program": "dft", "energy_above_hull_meV_per_atom": 316, "band_gap_eV": 3.73, "magnetic_order": "none"}, "notes_on_the_results": {"notes": ["The gap with spin–orbit coupling is HSE06's, less the 0.01 eV that the coupling takes from the gap in r²SCAN on this structure.", "The remaining notes are on the crystal's structure and ground state.", "Its volume ends 7% smaller and its cell's a ends 7% shorter than in the measured structure from which it began. The calculation leaves out thermal and zero-point expansion."]}, "run_times": {"this_property": ["HSE06 single point with band energies (60 atoms, 8 k-points, bands at 4 k-points): 46 s on 16 vCPUs (Intel Xeon).", "r²SCAN single point, 2 runs (60 atoms): 4 s (18 k-points) and 28 s (64 k-points) on 16 vCPUs.", "r²SCAN single point with band energies, 3 runs (60 atoms, 18 k-points): from 7 s (bands at 26 k-points) to 47 s (bands at 66 k-points) on 16 vCPUs, summing to 68 s.", "r²SCAN+SOC single point with band energies (60 atoms, 18 k-points, with a search for the band edges over many further k-points): 46 s on 16 vCPUs (Intel Xeon).", "Together these used 51 vCPU-minutes.", "Of these, the runs added for a study of the band edges with spin–orbit coupling (methods run: r²SCAN, r²SCAN+SOC) used 39 vCPU-minutes.", "A calculation may also rest on runs that weren't added for it."]}}